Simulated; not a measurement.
{"formula": "Rb2V3MoF12", "space_group": "R-3m", "property": "magnetic ground state among collinear orders", "method": {"name": "r²SCAN+U (U = 1 eV on V and 2.7 eV on Mo)", "program": "dft", "known_error": "On oxides and halides with a U in our tests, it told rightly whether a magnet has a net moment or is an antiferromagnet in 158 of 184, missed measured ordered moments by 0.3 μB on average, and gave an order to 10 of 11 that really have none. Its competing phases and elements may have used any of our builds. Put on one zero, their energies agreed within 0.13 meV per atom in nine of ten, but about one magnetic run in fifty ended in another state."}, "notes": ["The moments are spins alone, and a site's is that within a sphere whose radius is about 0.4 of its atom's shortest bond. That holds only a third to three quarters of a 4d or 5d ion's spin.", "A label such as F2 counts that element's sites, in the structure's order.", "The polarisation is averaged over about 0.1 eV."], "caution": "Some of these results are doubtful; see the notes after them.", "values": {"magnetic_order": "ferromagnetic", "kind_of_order_is_decided_in_this_method": false, "net_moment_μB_per_formula_unit": 11.0, "magnetisation_T": 0.44, "site_moments_μB": {"V": 2.02, "Mo": 1.75, "F2": 0.04}, "spin_polarisation_at_fermi_level_percent": 100, "whole_band_gap_of_the_insulating_spin_eV": 7.28, "list_of_orders": [{"order": "parallel spins", "energy_meV_per_magnetic_atom": 0}, {"order": "spins opposed in none of the V–V pairs at 3.72 Å, half of the Mo–V pairs at 3.74 Å and none of the V–V pairs at 6.44 Å", "energy_meV_per_magnetic_atom": 0.4}, {"order": "Mo opposed to V (spins opposed in none of the V–V pairs at 3.72 Å, all of the Mo–V pairs at 3.74 Å and none of the V–V pairs at 6.44 Å)", "energy_meV_per_magnetic_atom": 0.8}]}, "structure": {"cell": {"a": 7.436, "c": 18.362}, "sites": [["Rb", "6c", 0, 0, 0.3814], ["V", "9d", 0.5, 0, 0.5], ["Mo", "3a", 0, 0, 0], ["F", "18h", 0.1302, 0.8698, 0.1892], ["F", "18h", 0.1376, 0.8624, 0.943]], "relaxed_in": "r²SCAN+U (U = 1 eV on V and 2.7 eV on Mo)", "starting_structure": "a calculated one from the Alexandria database"}, "ground_state": {"method": "r²SCAN+U", "program": "dft", "energy_above_hull_meV_per_atom": 12}, "notes_on_the_results": {"notes": ["By their coarse meshes of k-points, the list's energies can be several meV off.", "The lowest calculated mixture of competing phases rests on the fitted energy of Mo, with which that metal's compounds are usually off by 0.1 eV for each of its atoms, and seldom by over 0.3. Alloys and other metal-rich compounds of Mo are left out in r²SCAN+U, and one of them might lower the mixture.", "The magnetic order is undecided, since the lowest states are too close to rank with confidence. One of them has opposed spins and no net moment, and the values are for another.", "This is the lowest state found from nine collinear starts. The list's distances and energies, per V or Mo atom, are from rougher runs with fewer k-points, on the structure relaxed from parallel spins. With the full k-points, and relaxed only where that promised a gain, the best other state lies 0.4 meV per V or Mo atom higher. The list leaves out further states, from +13.0 up.", "The electrons with a U may settle in several states, and this is the lowest that a search found in this cell.", "The ground state's Fermi level lies about 0.3 eV below a gap of about 1.6 eV, with 1 hole between them for every 18 atoms. It is a half-metal, with its gap in the minority spin.", "The crystal comes out as a metal with its U, which suits insulators: a U favours moments, and an order of charges or orbitals that would open a gap can be missed."]}}